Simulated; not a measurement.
{"material": "amorphous TeO₂", "defect": "Al in place of Te", "method": "These results are calculated by density functional theory, in the hybrid HSE06 unless a key names another functional. The film is modelled by 6 periodic cells, with no surface, which were chosen from 8 for a low energy and a wide gap. First the learned potential PET-MAD-S 1.6 quenched them from the melt at about 50 K/ps, with springs to keep hot anions from pairing. r²SCAN then aged each by keeping whichever of over 100 local disturbances lowered it, and r²SCAN+rVV10 relaxed it to zero stress. Plain r²SCAN then relaxed its atoms once more. Each site is a random Te atom of a cell. The film only relaxes about the defect, and isn't melted or annealed with it, so an impurity that was there during growth may be bonded otherwise. Our plane-wave PAW DFT code relaxed each charge at fixed volume and spin, first in r²SCAN (500 eV) from distorted starts and from the neighbouring charges' structures, and then in HSE06 (450 eV) from the best of those, at Γ. Spin–orbit coupling and zero-point motion are left out. Charged cells have Kumagai and Oba's correction, and vertical levels that of Gake et al., both in our own code, with the film's dielectric constants from perturbation theory in r²SCAN, at Γ in one to three of its cells.", "known_error": "In our tests, mostly on vacancies, H and main-group guests in oxides and nitrides, a site's thermodynamic level in HSE06 moved by 0.05 eV in VASP at the same structures (root mean square), by 0.2 in a cell four times as large, and by 0.2 with 60% more starts, which moved a mean of six sites by 0.1. Most hardly moved, and a few by 1 eV or more. Those starts moved HSE06's vertical levels by 0.4 eV, and formation energies in both HSE06 and r²SCAN by 0.2, apart from two sites in Si₃N₄. Where we compared them, HSE06's gaps of such cells lay from about 1.5 eV under measured ones (SiO₂ and AlN) to about 1 over (Nb₂O₅), so whether a level near an edge is in a real film's gap isn't settled.", "check_against_measurements": "In HSE06, eleven vertical levels in amorphous oxides were 0.9 eV from measured absorption, photoemission and detrapping energies (root mean square), which misses our bar of 0.6, though an absorption also has the attraction that these leave out. The error in a change was 1.2 eV, against 2.1 for predicting none. HSE06's thermodynamic levels in two silicate glasses failed against redox potentials in melts: under 80% of pairs were in order, and changes were worse than predicting none. A melt compensates each charge and these cells don't, and the errors follow the defect's charge, by about 1 eV for each unit.", "definitions": "A level is the Fermi level at which two relaxed charges are equal in energy, whatever barrier lies between them. A vertical level keeps the atoms of its first charge, and has no attraction between electron and hole. Each method's edges are its own highest filled and lowest empty levels of the same cell with nothing added. They can be tail states, and they and the film's own traps can lie on the miscoordinated atoms that a fast quench leaves. U is the level at which a charge gains an electron less that at which it loses one. It is given only at sites where every carrier is on or beside the defect, and the spin on the Al changes in both steps with no bond between anions made or broken, so its mean needn't be the difference of the mean levels. A carrier counts as spread if under about half of it lies in a sphere of 15 atoms' volume. So small a cell can't hold a shallow, hydrogen-like state. A state with no unpaired electron is spin-restricted. Each method has its own state of each charge, which is the lowest that it found, except that one with a spread carrier has to be 0.7 eV lower to count, and one with a carrier trapped elsewhere 0.5 eV. Charges that weren't tried can be lower, as the film itself can trap further carriers. A bond is any contact within 0.45 Å of the covalent radii's sum that no third atom bridges at over 80°. Formation energies have the Fermi level at the method's own valence edge, and exchange atoms with fcc Al and trigonal Te. They leave out what the glass itself gained, where undoing the defect shows a gain. If the Al held all the change, its formal valence would be the charge plus 4. An atom's spin or share is that in its Voronoi cell.", "charges_tried": ["0", "−1"], "site": "3 of 6", "place_angstrom": [0.6, 11.78, -0.38], "bonds_of_the_Te_that_was_there_in_r2scan": "O at 1.87, O at 1.91, O at 1.94 Å", "the_host_cells_atoms_by_number_of_bonds_in_r2scan": {"O": {"1": 4, "2": 59, "3": 5}, "Te": {"3": 6, "4": 21, "5": 7}}, "structure_before_relaxing_made_from_the_r2scan_host": {"lattice_angstrom": [[11.689, 0.413, 0.108], [0.408, 12.159, -0.186], [0.103, -0.189, 11.283]], "positions_angstrom": {"O1": [3.26, 4.94, 6.33], "O2": [4.18, 8.96, 10.59], "O3": [10.74, 4.18, 10.02], "O4": [5.55, 7.62, 1.23], "O5": [5.64, 3.93, 7.05], "O6": [0.35, 11.66, 9.03], "O7": [6.47, 4.13, 11.32], "O8": [8.82, 3.0, 3.57], "O9": [9.01, 12.42, 3.95], "O10": [1.46, 7.11, 0.15], "O11": [7.77, 5.45, 6.95], "O12": [10.88, 8.06, 4.29], "O13": [7.81, 9.71, 9.44], "O14": [1.95, 4.43, 10.61], "O15": [10.85, 7.01, 6.99], "O16": [8.89, 3.19, 0.95], "O17": [8.99, 0.51, 8.38], "O18": [0.44, 1.87, 5.2], "O19": [8.43, 5.95, 0.67], "O20": [6.99, 1.53, 10.5], "O21": [9.34, 10.75, 6.12], "O22": [8.94, 6.04, 4.64], "O23": [3.32, 7.07, 8.17], "O24": [5.22, 1.36, 7.02], "O25": [9.99, 0.0, 0.33], "O26": [1.69, 9.09, 3.88], "O27": [10.62, 7.76, 0.66], "O28": [4.15, 11.23, 5.41], "O29": [8.18, 9.56, 4.22], "O30": [6.61, 2.47, 1.99], "O31": [1.73, 1.72, 9.94], "O32": [3.09, 8.32, 1.69], "O33": [6.19, 5.41, 9.15], "O34": [1.6, 1.04, 2.68], "O35": [4.72, 3.92, 3.41], "O36": [8.31, 3.49, 9.14], "O37": [-0.43, -0.4, 6.59], "O38": [5.25, 12.32, 0.53], "O39": [4.53, 6.67, 3.9], "O40": [9.64, 10.31, 2.04], "O41": [8.12, 8.68, 0.53], "O42": [9.12, 7.38, 9.28], "O43": [6.41, 10.2, 6.38], "O44": [9.87, 3.98, 5.93], "O45": [3.16, 2.78, 8.02], "O46": [11.67, 6.57, 9.51], "O47": [6.04, 2.11, 4.54], "O48": [1.32, 6.47, 2.78], "O49": [2.12, 3.72, 2.27], "O50": [3.59, 11.19, 2.5], "O51": [4.33, 10.13, 8.07], "O52": [3.75, 5.55, 1.47], "O53": [4.48, 1.19, 9.74], "O54": [6.17, 12.07, 3.06], "O55": [6.7, 7.77, 7.94], "O56": [3.46, 1.34, 4.48], "O57": [1.02, 9.96, -0.29], "O58": [2.28, 9.59, 6.5], "O59": [5.37, 9.34, 3.53], "O60": [10.89, 2.61, 7.91], "O61": [13.44, 7.4, 5.84], "O62": [10.43, 5.86, 2.52], "O63": [10.73, 1.4, 2.59], "O64": [6.58, 7.69, 5.28], "O65": [7.82, 2.35, 6.4], "O66": [0.48, 2.58, 0.81], "O67": [7.73, 11.53, 0.38], "O68": [3.0, 11.38, 9.91], "Te69": [7.51, 4.32, 1.57], "Te70": [2.09, 5.96, 7.38], "Te71": [4.98, 1.97, 2.93], "Te72": [4.38, 9.57, 6.23], "Te73": [6.7, 0.92, 5.91], "Te74": [9.26, 10.42, 0.15], "Te75": [0.16, 5.71, -0.1], "Te76": [10.84, 6.19, 4.36], "Te77": [8.11, 4.29, 5.34], "Te78": [9.74, 10.68, 4.1], "Te79": [10.57, 11.31, 7.82], "Te80": [9.13, 7.36, 1.74], "Te81": [5.95, 5.99, 7.35], "Te82": [7.79, 8.96, 6.11], "Te83": [2.77, 12.04, 4.05], "Te84": [2.89, 9.55, 9.37], "Te85": [10.13, 6.02, 8.36], "Te86": [2.26, 3.03, 0.23], "Te87": [6.46, 3.32, 9.58], "Te88": [9.98, 2.54, 9.64], "Te89": [4.12, 3.04, 6.4], "Te90": [8.81, 1.54, 2.38], "Te91": [10.5, 1.92, 6.14], "Te92": [3.95, 7.2, 0.35], "Te93": [7.35, 7.98, 9.83], "Te94": [6.05, 7.59, 3.32], "Te95": [1.2, 8.15, 1.98], "Te96": [6.43, 12.06, 10.26], "Te97": [5.39, 10.77, 1.97], "Te98": [0.35, 2.43, 2.8], "Te99": [0.9, 8.7, 5.53], "Te100": [2.93, 0.85, 8.75], "Te101": [3.2, 5.15, 3.25], "Al102": [0.6, 11.78, -0.38]}}, "gap_in_hse06_ev": 3.94, "gap_in_r2scan_ev": 3.1, "levels": [{"charges": "0/−1", "above_valence_edge_in_hse06_ev": 1.1, "below_conduction_edge_in_hse06_ev": 2.84, "above_valence_edge_in_r2scan_ev": 0.69, "notes_on_hse06": ["Here a carrier lies mainly on the film's atoms beyond the defect's first neighbours at charge 0, in a trap that the film has anyway or that the defect made."]}], "states_in_hse06": [{"charge": "0", "unpaired_electrons": 1, "carriers": "some trapped elsewhere in the film", "lowest_of_the_charges_tried_at_fermi_levels": "below 1.10 eV", "formation_energy_in_r2scan_ev": -4.06, "bonds_of_the_added_Al": "O at 1.79, O at 1.83, O at 1.87, O at 1.88, O at 1.92 Å", "atoms_with_most_spin": [{"atom": "Te95", "spin": 0.25, "from_the_added_atom_angstrom": 5.2, "bonds": "O at 1.94, O at 1.97, O at 1.97, O at 2.01, O at 2.18, O at 2.35 Å"}, {"atom": "O48", "spin": 0.19, "from_the_added_atom_angstrom": 6.4, "bonds": "Te at 2.01, Te at 2.06 Å"}, {"atom": "O57", "spin": 0.18, "from_the_added_atom_angstrom": 3.3, "bonds": "Te at 1.94, Te at 2.14 Å"}, {"atom": "O26", "spin": 0.16, "from_the_added_atom_angstrom": 5.9, "bonds": "Te at 1.85, Te at 2.35 Å"}], "unpaired_electrons_tried_in_either_method": [1], "starts": {"HSE06": 3, "r²SCAN": 11}, "largest_force_ev_per_angstrom": 0.025, "relaxed_positions_of_atoms_that_moved_over_0.15_angstrom": {"O1": [2.69, 4.5, 5.66], "O2": [3.98, 8.96, 10.9], "O3": [10.87, 4.25, 10.16], "O4": [5.62, 7.89, 1.26], "O5": [5.22, 3.99, 6.65], "O6": [0.69, 11.42, 9.16], "O7": [6.21, 3.83, 11.02], "O8": [9.46, 2.95, 3.77], "O9": [9.04, 12.52, 4.12], "O10": [1.45, 6.99, 0.07], "O11": [7.48, 5.54, 6.75], "O12": [10.68, 7.87, 4.16], "O13": [7.75, 9.79, 9.11], "O14": [1.82, 4.22, 10.76], "O16": [8.83, 3.55, 0.61], "O17": [9.31, -0.02, 8.95], "O18": [0.23, 2.19, 5.51], "O19": [8.46, 6.66, 0.09], "O20": [7.39, 1.66, 10.07], "O21": [9.44, 10.95, 6.31], "O22": [8.85, 5.92, 4.47], "O23": [3.11, 6.47, 7.74], "O24": [4.95, 1.31, 6.93], "O25": [10.84, 0.59, 0.44], "O26": [1.44, 8.95, 3.83], "O27": [10.77, 8.24, 0.92], "O28": [3.47, 11.02, 5.65], "O29": [7.86, 9.94, 4.34], "O30": [6.81, 2.95, 2.23], "O31": [1.8, 1.61, 9.83], "O32": [3.01, 7.78, 1.87], "O33": [5.87, 5.36, 8.95], "O34": [2.14, 1.08, 3.81], "O35": [4.61, 3.87, 3.71], "O36": [8.35, 3.88, 9.23], "O37": [-0.35, -0.1, 6.77], "O38": [6.02, 11.84, -0.61], "O39": [4.97, 6.58, 3.78], "O40": [9.9, 11.12, 1.94], "O41": [8.45, 9.18, 0.19], "O42": [9.22, 7.72, 8.95], "O43": [5.91, 10.32, 6.81], "O44": [9.66, 4.05, 6.28], "O45": [2.83, 2.71, 7.58], "O47": [6.29, 2.03, 4.56], "O48": [0.74, 6.2, 2.51], "O49": [2.26, 3.78, 2.18], "O50": [4.45, 11.52, 1.65], "O51": [3.58, 10.25, 8.41], "O52": [4.27, 5.41, 1.38], "O53": [4.52, 2.04, 9.7], "O54": [6.94, 12.59, 2.04], "O55": [6.47, 7.78, 7.93], "O56": [4.65, 0.21, 4.22], "O57": [1.2, 9.62, 0.64], "O58": [1.79, 9.18, 6.67], "O59": [4.79, 9.52, 3.71], "O60": [10.66, 2.61, 8.19], "O61": [13.16, 7.13, 5.53], "O62": [9.87, 5.98, 2.14], "O63": [11.13, 0.93, 3.38], "O64": [6.29, 7.97, 5.41], "O65": [7.59, 1.91, 6.93], "O66": [1.01, 1.82, 0.89], "O67": [8.55, 11.87, -0.21], "O68": [2.66, 11.38, 10.77], "Te69": [7.3, 4.42, 1.16], "Te70": [1.76, 5.56, 6.97], "Te71": [5.32, 1.82, 2.93], "Te72": [3.75, 9.5, 6.72], "Te73": [6.51, 0.73, 6.03], "Te74": [10.32, 11.11, 0.16], "Te75": [0.16, 5.49, -0.16], "Te76": [10.82, 6.06, 3.77], "Te78": [9.54, 10.66, 4.48], "Te79": [11.15, 11.24, 7.94], "Te80": [9.06, 7.75, 1.51], "Te81": [5.64, 6.0, 7.24], "Te82": [7.24, 9.06, 6.67], "Te83": [3.66, 11.18, 3.63], "Te84": [2.42, 9.67, 10.12], "Te86": [2.46, 2.94, 0.48], "Te87": [6.47, 3.18, 9.21], "Te88": [9.71, 2.8, 10.01], "Te89": [3.88, 2.94, 5.95], "Te90": [9.32, 1.37, 2.8], "Te91": [10.26, 2.05, 6.46], "Te92": [4.11, 7.24, 0.38], "Te93": [7.66, 8.1, 10.02], "Te94": [6.01, 8.09, 3.47], "Te95": [1.07, 8.01, 1.71], "Te96": [7.72, 11.89, 9.4], "Te97": [6.17, 11.1, 1.11], "Te98": [0.6, 2.03, 3.6], "Te99": [0.55, 8.4, 5.37], "Te100": [3.26, 1.17, 8.68], "Te101": [3.5, 5.25, 3.09], "Al102": [1.15, 12.67, -0.68]}}, {"charge": "−1", "unpaired_electrons": 0, "lowest_of_the_charges_tried_at_fermi_levels": "above 1.10 eV", "formation_energy_in_r2scan_ev": -3.37, "correction_included_in_hse06_ev": 0.21, "bonds_of_the_added_Al": "O at 1.79, O at 1.83, O at 1.87, O at 1.88, O at 1.92 Å", "unpaired_electrons_tried_in_either_method": [0], "starts": {"HSE06": 1, "r²SCAN": 8}, "largest_force_ev_per_angstrom": 0.046, "relaxed_positions_of_atoms_that_moved_over_0.15_angstrom": {"O1": [2.7, 4.48, 5.65], "O2": [4.03, 9.06, 10.99], "O3": [10.86, 4.26, 10.15], "O4": [5.62, 7.85, 1.27], "O5": [5.24, 3.97, 6.64], "O6": [0.69, 11.46, 9.14], "O7": [6.22, 3.85, 11.03], "O8": [9.49, 2.88, 3.73], "O9": [9.06, 12.44, 4.1], "O11": [7.46, 5.54, 6.77], "O12": [10.81, 7.94, 4.14], "O13": [7.73, 9.78, 9.11], "O14": [1.81, 4.27, 10.85], "O15": [10.99, 6.96, 7.02], "O16": [8.85, 3.55, 0.61], "O17": [9.3, -0.01, 8.93], "O18": [0.2, 2.18, 5.5], "O19": [8.36, 6.62, 0.15], "O20": [7.36, 1.66, 10.08], "O21": [9.47, 10.87, 6.31], "O23": [3.17, 6.29, 7.85], "O24": [4.96, 1.29, 6.91], "O25": [10.83, 0.58, 0.42], "O26": [1.72, 9.09, 4.14], "O27": [10.72, 8.12, 0.78], "O28": [3.51, 11.03, 5.68], "O29": [7.94, 9.83, 4.36], "O30": [6.84, 2.79, 2.16], "O32": [2.99, 7.86, 1.87], "O33": [5.86, 5.36, 8.95], "O34": [2.11, 1.03, 3.87], "O35": [4.66, 3.92, 3.69], "O36": [8.33, 3.87, 9.23], "O37": [-0.39, -0.11, 6.74], "O38": [5.99, 11.86, -0.62], "O39": [4.91, 6.62, 3.77], "O40": [9.98, 11.02, 1.9], "O41": [8.39, 9.17, 0.19], "O42": [9.2, 7.69, 8.99], "O43": [6.01, 10.32, 6.74], "O44": [9.64, 4.05, 6.26], "O45": [2.84, 2.7, 7.54], "O47": [6.32, 1.98, 4.54], "O48": [0.74, 6.13, 2.42], "O49": [2.3, 3.7, 2.24], "O50": [4.35, 11.65, 1.64], "O51": [3.81, 10.32, 8.42], "O52": [4.19, 5.44, 1.36], "O53": [4.48, 2.04, 9.7], "O54": [6.88, 12.43, 2.05], "O55": [6.43, 7.79, 7.91], "O56": [4.63, 0.2, 4.24], "O57": [1.19, 9.68, 0.44], "O58": [1.89, 9.18, 6.93], "O59": [4.9, 9.6, 3.6], "O60": [10.63, 2.61, 8.16], "O61": [13.29, 7.17, 5.66], "O62": [9.85, 5.98, 2.18], "O63": [11.15, 0.87, 3.36], "O64": [6.27, 7.96, 5.38], "O65": [7.6, 1.86, 6.95], "O66": [0.99, 1.83, 0.88], "O67": [8.56, 11.87, -0.21], "O68": [2.71, 11.47, 10.7], "Te69": [7.3, 4.36, 1.2], "Te70": [1.79, 5.49, 7.01], "Te71": [5.33, 1.71, 2.92], "Te72": [3.85, 9.52, 6.77], "Te73": [6.52, 0.7, 6.03], "Te74": [10.33, 11.09, 0.1], "Te76": [10.92, 6.14, 3.75], "Te77": [8.12, 4.51, 5.28], "Te78": [9.61, 10.59, 4.48], "Te79": [11.15, 11.24, 7.95], "Te80": [9.04, 7.73, 1.5], "Te81": [5.6, 5.99, 7.24], "Te82": [7.29, 9.0, 6.62], "Te83": [3.62, 11.16, 3.68], "Te84": [2.48, 9.72, 10.13], "Te86": [2.45, 2.96, 0.49], "Te87": [6.47, 3.19, 9.22], "Te88": [9.72, 2.81, 10.0], "Te89": [3.91, 2.91, 5.92], "Te90": [9.33, 1.3, 2.78], "Te91": [10.21, 2.06, 6.44], "Te92": [4.07, 7.28, 0.4], "Te93": [7.63, 8.1, 10.02], "Te94": [6.02, 8.07, 3.44], "Te95": [1.03, 8.11, 1.7], "Te96": [7.71, 11.89, 9.42], "Te97": [5.99, 11.04, 1.06], "Te98": [0.58, 1.99, 3.6], "Te99": [0.73, 8.48, 5.53], "Te100": [3.22, 1.18, 8.69], "Te101": [3.48, 5.24, 3.1], "Al102": [1.15, 12.7, -0.7]}}]}